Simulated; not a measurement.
{"formula": "Sc3Pd4Zn", "space_group": "R-3m", "property": "optical response and colour of a metal", "method": {"name": "r²SCAN", "program": "dft", "known_error": "In our tests on 21 metals, its reflectance near 633 nm missed the measured one by 4 percentage points in the median, but by 19 to 28 in copper, TiN and AuAl₂, and in an earlier test by 38 in VN."}, "notes": ["The spectrum is that of independent particles, without local fields or spin–orbit coupling. The free electrons' damping isn't calculated, but taken as 0.1 eV. The transitions between bands are smeared by 0.1 eV, and their lifetimes, which would smooth peaks and dips, are left out.", "A reflectance is a flat surface's at normal incidence, and the colour is that of its mirror reflection in daylight. They and ε are means over polarisations. The film is free-standing and has that mean ε, and the sunlight is AM1.5G. The sphere is far smaller than the wavelength, and a value for a range is a mean over photon energy. The dip is the lowest clear local minimum from 390 to 750 nm, and its place is only rough.", "The lowest plasmon is taken as the first energy at which ε₁ rises through zero with an ε₂ under 2, or under 5 if that zero is sharp. The strongest peak of energy loss can lie far higher. Over 8 eV ε₁ often grazes zero, so the plasmon can be many eV wide, and another zero could have counted. Its energy hasn't been tested against measurement."], "values": {"unscreened_plasma_energy_of_free_electrons_eV": 5.44, "least_unscreened_plasma_energy_over_polarisations_eV": 5.35, "polarisation_of_plasmon_and_onset": "none, as they are those of the mean ε", "lowest_plasmon_eV": 11.3, "interband_onset_eV": null, "reflectance_percent": {"450 nm": 26, "550 nm": 41, "633 nm": 53, "650 nm": 58}, "permittivity_at_633_nm": {"ε1": -4.0, "ε2": 5.8}, "dip_in_reflectance": {"wavelength_nm": 440, "reflectance_percent": 26}, "interband_ε2": {"0.5 eV": 90, "0.75 eV": 33, "1 eV": 17, "1.25 eV": 9.6, "1.5 eV": 6.8, "2 eV": 5.6, "3 eV": 6.0, "5 eV": 13}, "plasmonic_quality_−ε1/ε2_at_633_nm": 0.69, "colour_CIELAB": {"L*": 70, "a*": 3, "b*": 17, "C*": 18}, "sunlight_absorbed_by_an_opaque_piece_percent": 36, "daylight_through_a_10_nm_film_percent": 52, "width_of_hyperbolic_range_eV": 0.0, "absorption_of_a_small_sphere_in_water_um2_per_um3": {"400 to 700 nm": 29, "700 to 1350 nm": 5.6}, "mean_interband_ε2_from_800_to_2500_nm": 24}, "structure": {"cell": {"a": 4.57, "c": 22.322}, "sites": [["Sc", "3a", 0, 0, 0], ["Sc", "6c", 0, 0, 0.2443], ["Pd", "6c", 0, 0, 0.1229], ["Pd", "6c", 0, 0, 0.375], ["Zn", "3b", 0, 0, 0.5]], "relaxed_in": "r²SCAN", "starting_structure": "a calculated one from the Alexandria database"}, "ground_state": {"method": "r²SCAN", "program": "dft", "energy_above_hull_meV_per_atom": 21, "magnetic_order": "none"}, "notes_on_the_results": {"notes": ["The free electrons' plasma energy is 5.44 eV (5.4 across c and 5.6 along c). The mean ε₁ first rises through zero at 2.53 eV, but with an ε₂ of 6.0 that is too damped to count as a plasmon. The lowest zero that is sharp, or has little loss, is the plasmon at 11.30 eV.", "Up to 8 eV, the mean ε₂ of the transitions between bands has a local peak of 13 at 5.0 eV. It is already over 1 at 0.3 eV, the lowest energy that is looked at, so no onset is given. A clear window, in which it stays under 1 just above the plasmon, is looked for only where the plasmon lies under 5 eV.", "At 633 nm, depending on the polarisation, it reflects 51% across c and 56% along c, a contrast of 5 points.", "Between 0.5 and 5 eV, a small sphere of it in water absorbs with its most prominent peak at 1.97 eV, where its cross-section for each volume is 37 μm² per μm³ and ε is −3.4 + 5.3i for the polarisation that absorbs most. The sphere's plasmon needs ε₁ near −3.5 and a small ε₂.", "From 2.45 eV to 2.64 eV, ε₁ is negative for one polarisation and positive for another, and that is the widest of several such stretches. But to count as hyperbolic it has to be larger in size than ε₂ in both, and no such range is 0.05 eV wide. Within that stretch it comes nearest at 2.55 eV, where ε is 0.69 + 5.6i across c and −0.86 + 6.6i along c."]}, "run_times": {"this_property": ["r²SCAN single point with independent-particle optics (8 atoms, 500 k-points, 136 bands, k·p interpolation between the k-points): 78 s on 4 vCPUs (AMD EPYC)."]}}